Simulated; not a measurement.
{"formula": "Na2Sn2Ge2O7", "space_group": "P-3", "property": "elastic stiffness", "method": {"name": "r²SCAN, from the stresses under strains of about 1% with the atoms relaxed, at 0 K", "program": "dft", "known_error": "In our tests of r²SCAN on semiconductors and insulators without moments, the bulk modulus was typically 6% from the measured one (167 crystals), and the shear modulus 4%, mostly too high (57)."}, "notes": ["The constants are the independent ones, in Voigt's notation, with x along a and y in the plane of a and b.", "The first three moduli are a polycrystal's, as Hill's means of Reuss's and Voigt's bounds, and they give the sound speeds and the Debye temperature. The hydrostatic bulk modulus is a single crystal's, in the limit of zero pressure. The minimum conductivity is Cahill's estimate of what vibrations alone would carry in the same solid fully disordered, at high temperature, and isn't the crystal's.", "An elastically stable crystal can still have unstable vibrations.", "The values leave out spin–orbit coupling.", "The remaining notes are on the crystal's structure and ground state.", "The gap in r²SCAN is typically 20 to 30% too narrow, by our tests."], "structure": {"cell": {"a": 5.495, "c": 7.433}, "sites": [["Na", "2d", "1/3", "2/3", 0.4351], ["Sn", "2d", "1/3", "2/3", 0.8682], ["Ge", "2c", 0, 0, 0.2386], ["O", "1a", 0, 0, 0], ["O", "6g", 0.0771, 0.3358, 0.693]], "relaxed_in": "r²SCAN", "starting_structure": "a calculated one, made by putting other elements into a structure from the Materials Project or the Crystallography Open Database and relaxing it with the learned potential PET-OMat"}, "values": {"bulk_modulus_GPa": 51.9, "shear_modulus_GPa": 28.9, "young_modulus_GPa": 73.1, "poisson_ratio": 0.27, "elastically_stable": true, "elastic_constants_GPa": {"C11": 116, "C12": 42.7, "C13": 17.6, "C33": 89.0, "C44": 19.2, "C14": -2.5, "C15": -4.9}, "density_g_per_cm3": 4.62, "hydrostatic_bulk_modulus_GPa": 50.8, "bulk_modulus_bounds_GPa": [50.8, 53.1], "shear_modulus_bounds_GPa": [26.4, 31.3], "universal_anisotropy_index": 0.98, "bulk_over_shear_modulus": 1.8, "young_moduli_along_x_y_z_GPa": [96.5, 96.5, 85.1], "linear_compressibilities_along_x_y_z_per_TPa": [5.27, 5.27, 9.15], "longitudinal_sound_speed_km_per_s": 4.43, "transverse_sound_speed_km_per_s": 2.5, "mean_sound_speed_km_per_s": 2.78, "debye_temperature_K": 336, "minimum_lattice_thermal_conductivity_W_per_m_K": 0.86}, "ground_state": {"method": "r²SCAN", "program": "dft", "energy_above_hull_meV_per_atom": 0, "magnetic_order": "none"}, "run_times": {"this_property": ["r²SCAN relaxation in a fixed cell for the elastic constants, 5 runs (13 atoms, 108 k-points): from 5 s (1 step) to 33 s (5 steps) on 16 vCPUs (Intel Xeon), summing to 1.7 min."]}}